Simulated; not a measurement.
{"formula": "SrBi4S7", "space_group": "Cm", "property": "spin–orbit splittings at the band edges", "method": {"name": "r²SCAN with spin–orbit coupling", "program": "dft", "known_error": "In our tests on 11 semiconductors with no atom heavier than tellurium, r²SCAN's split-off energies were typically 5% under the measured ones (in Carrier and Wei, arXiv:cond-mat/0403409), while its gaps are usually too narrow, and its spin splittings have had only one test against measurement (Sakano et al., arXiv:1205.3005)."}, "notes": ["The bands, and so the gap, were made self-consistent with spin–orbit coupling, with no atom moved.", "Coordinates of k are in the reciprocal axes of the conventional cell.", "The remaining notes are on the crystal's structure and ground state.", "Without spin–orbit coupling, the gap in r²SCAN+rVV10 of a compound of Pb, Bi or Po can be far wider than the real one, as it is in PbTe and Bi₂Te₃.", "With spin–orbit coupling a gap in r²SCAN+rVV10 is usually too narrow, so it needn't be nearer the real one than the gap without."], "structure": {"cell": {"a": 13.95, "b": 4.025, "c": 11.572, "beta": 102.98}, "sites": [["Sr", "2a", 0, 0, 0], ["Bi", "2a", 0.1485, 0, 0.4674], ["Bi", "2a", 0.2497, 0, 0.8687], ["Bi", "2a", 0.4378, 0, 0.5933], ["Bi", "2a", 0.7695, 0, 0.198], ["S", "2a", 0.0708, 0, 0.6774], ["S", "2a", 0.1468, 0, 0.2313], ["S", "2a", 0.3769, 0, 0.0832], ["S", "2a", 0.5137, 0, 0.4023], ["S", "2a", 0.6483, 0, 0.9776], ["S", "2a", 0.808, 0, 0.4601], ["S", "2a", 0.8453, 0, 0.7809]], "relaxed_in": "r²SCAN+rVV10", "starting_structure": "a calculated one from the Alexandria database"}, "values": {"r²SCAN_gap_without_the_coupling_eV": 1.32, "r²SCAN_gap_with_the_coupling_eV": 0.76, "valence_top_at": "near k = (1, 0.24, 0)", "conduction_bottom_at": "near k = (0.92, 0, −0.21)", "valence_spin_splitting_meV": 13, "conduction_spin_splitting_meV": 97, "conduction_spin_splitting_coefficient_α_eV_Å": 1.1}, "ground_state": {"method": "r²SCAN+rVV10", "program": "dft", "energy_above_hull_meV_per_atom": 36, "magnetic_order": "none"}, "notes_on_the_results": {"notes": ["Without the coupling, neither edge is a threefold level that lies clear of the other bands, so no split-off energy is given.", "Spins at the valence edge: the band's two branches lie 13 meV apart, with their spins roughly along [2 0 3]. The edge is a valley away from the k-points at which time reversal makes them meet, so it has no linear coefficient. Of such points the band comes nearest to the edge at the zone-boundary point k = (1, 0, −0.5), 110 meV lower, near which its branches part by 2αk, with α of 0.15 eV Å roughly across [0 0 1] and next to nothing along it.", "Spins at the conduction edge: the band's two branches lie 97 meV apart. The edge lies 0.130 Å⁻¹ from the zone-boundary point k = (1, 0, 0), where time reversal makes them meet, and 27 meV lower than the band there. Near that point they part by 2αk, with a linear coefficient α of 1.05 eV Å along [0 1 0], 0.39 along [1 0 2], and next to nothing at right angles to both. The edge's offset is partly in a direction with less splitting, and parts the levels only as 0.048 Å⁻¹ would at the largest α. The spins keep mostly to one axis, roughly along [1 0 −3]. Their component along it makes up 92% of their squared length, with each direction of k weighted by its splitting squared. But the spin–orbit field that splits the branches keeps less to one axis than the spins do, since they follow it more fully along some axes than along others. The field's share, which is the largest α² over the sum of α² along α's three principal axes, is 88%, and counts as the overall share. Rashba's pattern makes up 67% of the spins' squared length, with the same weights."]}, "run_times": {"this_property": ["r²SCAN single point, 2 runs (12 atoms): 10 s (36 k-points) and 27 s (144 k-points) on 4 vCPUs (AMD EPYC).", "r²SCAN single point with band energies (12 atoms, 36 k-points, bands at 74 k-points): 19 s on 16 vCPUs (AMD EPYC).", "r²SCAN single point with band energies, 2 runs (12 atoms, 36 k-points): 18 s (bands at 15 k-points) and 21 s (bands at 30 k-points) on 4 vCPUs (AMD EPYC).", "r²SCAN+SOC single point with band energies (12 atoms, 36 k-points, with a search for the band edges over many further k-points): 57 s on 16 vCPUs (AMD EPYC).", "Together these used 25 vCPU-minutes."]}}